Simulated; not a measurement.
{"series": "Substitutional Ge at the Lomer edge dislocation in diamond-cubic elements", "what_changes": "the host", "about": "These values are gathered from the members' own records, and the series may have further members that aren't given here. A pair of members is compared in the methods that have both. The methods disagree on it if two put it in opposite orders, each by more than any stated margin, and it's otherwise too close to tell if one is within that margin. Signs are counted likewise. A percentage is null where the mean size is within the margin. Agreement between methods doesn't show that they're right.", "quantities": [{"quantity": "the binding energy at the best place found, with the Fermi level at mid-gap unless a note says otherwise, in eV (positive for attraction)", "methods_and_checks": ["Plane-wave PAW DFT, on periodic arrays of dislocations 1 to 4 nm apart. r²SCAN relaxed the structures, and the other methods are single points. This kind of calculation missed its small check against measurements. In Si, r²SCAN binds neutral O 44% and neutral B 90% more strongly than measured, and neutral Au 53% more weakly, though measurements average over sites. A weaker check of sites, mostly against images of nitride alloys, passed with 9 of 10: in eight cases in GaN, AlN and diamond (four from one experiment) r²SCAN puts the solute on the observed side of the core, as its size alone would, and in GaN it picks the dislocation that gathers more Al, but not the one that gathers more Mg. Binding energies in other hosts, and the charge levels, are unchecked."], "members": [{"member": "diamond", "note": "Its record lists doubts.", "r²SCAN": 5.52, "HSE06": 5.6, "dielectric-dependent r²SCAN hybrid": 5.62}, {"member": "Si", "note": "Its record lists doubts.", "r²SCAN": 0.2, "HSE06": 0.21, "dielectric-dependent r²SCAN hybrid": 0.2}], "agreement": {"margin": 0.03, "all methods": {"on_each_member's_sign": {"agree": 2, "disagree": 0}, "on_each_pair's_order": {"agree": 1, "disagree": 0}}, "HSE06 against r²SCAN": {"on_each_member's_sign": {"agree": 2, "disagree": 0}, "on_each_pair's_order": {"agree": 1, "disagree": 0}, "mean_difference": 0.045, "mean_absolute_difference_as_percent_of_the_mean_size": 1.6, "mean_absolute_difference_in_changes_between_members_as_percent_of_their_mean_size": 1.3}, "dielectric-dependent r²SCAN hybrid against r²SCAN": {"on_each_member's_sign": {"agree": 2, "disagree": 0}, "on_each_pair's_order": {"agree": 1, "disagree": 0}, "mean_difference": 0.05, "mean_absolute_difference_as_percent_of_the_mean_size": 1.7, "mean_absolute_difference_in_changes_between_members_as_percent_of_their_mean_size": 1.9}}}]}